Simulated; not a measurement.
{"film": "hydrogenated amorphous silicon carbonitride (SiCN:H) with 39% H", "gas": "CH₃OH", "bond": "Si–H", "reaction": "Si–H + CH₃OH → Si–OCH₃ + H₂", "method": "Plane-wave PAW DFT in VASP 6.6.1, at Γ, in fixed periodic cells with one molecule and no spin. The learned potential PET-MAD, with D3(BJ), proposed paths from each bond's roomiest sides, chose the bonds that DFT repeats, and chose the optimiser's steps. r²SCAN+rVV10 converged every minimum and saddle on its own forces at 400 eV, and relaxed down both sides of each saddle. Vibrations, and the energies that an outcome or a doubt quotes, are also at those settings. The other energies are single points at those structures, at 600 eV and with harder PAW datasets for most non-metals, in r²SCAN+rVV10, r²SCAN, rev-vdW-DF2 and PBE0-D3(BJ), of which the last three may prefer other structures. The top and the products were also tried as a triplet and with opposed spins, in r²SCAN+rVV10.", "cells": "The film is modelled by 5 periodic cells, with no surface, which were chosen from 12 for a low energy and a wide gap. Each was built from chosen groups, with no dangling bond, by Wooten, Winer and Weaire's bond switching on our own rough springs, at a chosen 1.9 g/cm³, so its chemistry is assumed, and a deposited film has more defects. The learned potential PET-MAD-S 1.6 then relaxed each, with or without a brief anneal, and kept whichever of 50 or more local disturbances lowered it, and r²SCAN+rVV10 relaxed it to zero stress. This record uses 3 of them, with their atoms relaxed again in VASP.", "atoms_in_a_cell": {"Si": 36, "N": 22, "C": 28, "H": 54}, "check_against_measurements": "These reactions missed our check against the literature, which is thin, and covers only H₂O and H₂ at Si–O, Ge–O, Si–Si and Si–N. With zero-point energies, r²SCAN+rVV10's lowest energies of reaction were 0.5 to 1.6 eV under four measured enthalpies, in silica, a sodium silicate and amorphous silicon, with one sign right. That mean error of 1.1 eV, or 530% of their size, misses both our first mark of 35% and the looser 0.3 eV that replaced it. Looking afterwards, we found each measured value between our lowest and typical ones, so these quickly made cells' most strained bonds are probably weaker than those that such measurements see. Only two of three measured orders were right, as H₂ came out harder to free from silicon than from its nitride. Two barriers met their mark of 25% on average, which says little: H₂'s release from silicon was 36% too high, and SiO₂'s typical barrier for H₂O matched a value that a model only extrapolates from the growth of cracks.", "known_errors": "In 14 such reactions of small molecules, all four functionals put the top too low against CCSD(T), by 0.16 to 0.23 eV on average (12 to 18%). So their agreement doesn't bound the error, and a rate may be 10³ to 10⁴ times too high at 25 °C, though tunnelling would raise the true one. Their energies of reaction were 0.03 to 0.05 eV off (4 to 8%). At 26 bonds in films, none of them a sulphide or selenide, our second DFT code agreed in r²SCAN+rVV10 to about 0.01 eV (1 to 2%). So did a 2×2×2 mesh, but for In₂O₃ and silicon's Si–Si, where it was 0.05 to 0.08 eV higher (3 to 13%). The search can miss the molecule's lowest pose near a bond, which leaves a barrier too low. The rest is by the learned potential. In a cell twice as wide, tops moved by 0.05 eV on average (3%) and products by 0.08 eV (13%), mostly down. The choice of random bonds leaves a typical value unsure by about 0.2 eV (11% of a top, and 27% of an energy of reaction), and a lowest value depends on these cells' few most strained bonds. In eight cases of silicon's compounds with no metal, a search with twice the effort moved no lowest or median top or energy of reaction by over 0.07 eV (7% of their mean size).", "definitions": "The molecule H–Y splits across one of the film's bonds M–X, to give M–Y and X–H. Here M is Si, X is H, and Y is the molecule's O. Energies over the free gas include the strain of making room in a cell of fixed volume, which a surface would spare, and which can outweigh the bonds' own energies in a dense film or for a large molecule. The molecule reacts alone, inside the film. A second molecule, a surface, a charge or a radical can lower the barrier greatly. Other reactions, as where H goes to an atom that isn't bonded to M, weren't searched, and may be easier or end lower. These products too may lie lower once they have moved further apart. The top is the path's highest saddle, and the barrier counts from the lowest minimum found before it, which is usually the intact molecule near the bond or bound to M. Its way through the film to that minimum isn't included, and may be the slower step. The potential also proposed other forms of the molecule and of the products near the path's two ends, and the ways between those and the path weren't followed. The energy of reaction is that of the products' lowest form found, with the molecule that leaves taken to the gas. Where the film relaxed lower once the gas was taken away, energies count from that. Rates are for one bond, by harmonic transition-state theory, with no tunnelling or back reaction. Only the molecule, M, X and X's own H vibrate, none more softly than 60 cm⁻¹. A prefactor goes with the barrier as given, and so holds the zero-point term. The rate at 1 bar is the rate once there times the chance that a molecule is there, in equilibrium with an ideal gas, and free energies have each gas at 1 bar. The film needn't last at these temperatures.", "search": "The cells have 30 such bonds. The potential searched 24 at random, and 6 more whose tops or products were their cell's lowest in a quicker look at the rest. At the random ones it found a saddle at 24. Those counts aren't DFT's.", "summary_eV": {"the lowest top over the free gas": {"r²SCAN+rVV10": 0.87, "r²SCAN": 1.23, "rev-vdW-DF2": 0.89, "PBE0-D3(BJ)": 0.97}, "the barrier at the bond with the lowest top": {"r²SCAN+rVV10": 1.47, "r²SCAN": 1.53, "rev-vdW-DF2": 1.45, "PBE0-D3(BJ)": 1.54}, "the lowest energy of reaction": {"r²SCAN+rVV10": -1.27, "r²SCAN": -1.03, "rev-vdW-DF2": -1.21, "PBE0-D3(BJ)": -1.11}, "a typical top over the free gas": {"r²SCAN+rVV10": 1.36, "r²SCAN": 1.73, "rev-vdW-DF2": 1.37, "PBE0-D3(BJ)": 1.47, "note": "It's over 3 bonds."}, "a typical barrier": {"r²SCAN+rVV10": 1.99, "r²SCAN": 2.01, "rev-vdW-DF2": 1.95, "PBE0-D3(BJ)": 2.07, "note": "It's over 3 bonds."}, "a typical energy of reaction": {"r²SCAN+rVV10": -1.06, "r²SCAN": -0.78, "rev-vdW-DF2": -0.97, "PBE0-D3(BJ)": -0.91, "note": "It's over 3 bonds."}}, "methods_agree_on": {"the sign of the lowest energy of reaction": true, "the sign of a typical energy of reaction": true, "the order of the bonds' tops": true, "the order of their energies of reaction": true}, "bonds": [{"cell": 1, "atoms_M_and_X": [7, 95], "chosen_for": "being typical", "outcome": "The path has one saddle.", "over_the_free_gas_and_the_bare_film_eV": {"before the top": {"r²SCAN+rVV10": -0.6, "r²SCAN": -0.3, "rev-vdW-DF2": -0.59, "PBE0-D3(BJ)": -0.58}, "top": {"r²SCAN+rVV10": 1.4, "r²SCAN": 1.75, "rev-vdW-DF2": 1.43, "PBE0-D3(BJ)": 1.48}, "products": {"r²SCAN+rVV10": -1.13, "r²SCAN": -0.87, "rev-vdW-DF2": -1.05, "PBE0-D3(BJ)": -0.97}}, "barrier_eV": {"r²SCAN+rVV10": 2.0, "r²SCAN": 2.04, "rev-vdW-DF2": 2.02, "PBE0-D3(BJ)": 2.06}, "r²SCAN+rVV10": {"zero-point_energies_to_add_eV": {"before the top": 0.03, "top": -0.05, "products": -0.19}, "top's_imaginary_wavenumber_with_the_rest_of_the_film_held_per_cm": 580, "bare_film": {"M's_neighbours_Å": "H 1.50, N 1.81, C 1.90, C 1.92", "X's_neighbours_Å": "Si 1.50", "distances_Å": {"M–X": 1.5}, "Bader_charges": {"M": 2.77, "X": -0.67}, "gap_at_Γ_eV": {"r²SCAN+rVV10": 3.94, "PBE0-D3(BJ)": 5.49}}, "before the top": {"distances_Å": {"M–X": 1.49, "M–Y": 3.96, "Y–H": 0.97, "X–H": 1.84}, "Bader_charges": {"M": 2.77, "X": -0.68, "Y": -1.17, "H": 0.59}, "Y's_neighbours_Å": "H 0.97, C 1.43", "gap_at_Γ_eV": {"r²SCAN+rVV10": 3.99, "PBE0-D3(BJ)": 5.57}}, "top": {"distances_Å": {"M–X": 1.74, "M–Y": 1.97, "Y–H": 1.08, "X–H": 1.19}, "Bader_charges": {"M": 2.82, "X": -0.6, "Y": -1.28, "H": 0.54}, "gap_at_Γ_eV": {"r²SCAN+rVV10": 3.92, "PBE0-D3(BJ)": 5.5}}, "products": {"distances_Å": {"M–Y": 1.66}, "Bader_charges": {"M": 2.92, "Y": -1.4}, "Y's_neighbours_Å": "C 1.42, Si 1.66", "gap_at_Γ_eV": {"r²SCAN+rVV10": 3.94, "PBE0-D3(BJ)": 5.52}}, "atoms_about_M_at_the_top_Å": "Si(M) 0.00 0.00 0.00; H(X) 1.06 -0.69 1.20; N -1.04 -1.41 0.39; C 0.30 1.65 0.95; H(H) 1.66 -0.98 0.23; O(Y) 1.62 -0.75 -0.83; C -0.82 0.71 -1.65; H -0.22 1.61 -1.85; H -0.69 1.97 1.31; H 0.90 1.43 1.84; H -0.12 -2.24 -1.68; Si -0.34 -2.77 1.29; C 2.91 -0.33 -1.32; H 1.04 -3.00 0.78; H 2.66 2.02 -0.93; H -0.07 -1.40 3.19; H 3.46 0.19 -0.52; H 2.77 0.32 -2.18; N -0.35 -2.35 2.97; H 3.46 -1.23 -1.61; H 2.04 -2.73 -2.36; H 1.68 -1.04 -3.66; H 2.89 -3.60 0.09; H 4.23 -1.67 1.37", "rates": {"25 °C": {"log10_prefactor_per_s": 12.5, "log10_rate_once_there_per_s": -21.4, "log10_rate_at_1_bar_per_s": -21.4, "its_range_over_the_methods": [-25.0, -21.4], "free_energy_of_reaction_eV": -1.1}, "400 °C": {"log10_prefactor_per_s": 11.6, "log10_rate_once_there_per_s": -3.4, "log10_rate_at_1_bar_per_s": -6.3, "its_range_over_the_methods": [-8.8, -6.3], "free_energy_of_reaction_eV": -0.93}, "900 °C": {"log10_prefactor_per_s": 11.3, "log10_rate_once_there_per_s": 2.7, "log10_rate_at_1_bar_per_s": -1.6, "its_range_over_the_methods": [-3.1, -1.6], "free_energy_of_reaction_eV": -0.76}}}}, {"cell": 1, "atoms_M_and_X": [21, 89], "chosen_for": "a low top", "outcome": "The path has one saddle.", "over_the_free_gas_and_the_bare_film_eV": {"before the top": {"r²SCAN+rVV10": -0.59, "r²SCAN": -0.28, "rev-vdW-DF2": -0.58, "PBE0-D3(BJ)": -0.57}, "top": {"r²SCAN+rVV10": 1.04, "r²SCAN": 1.41, "rev-vdW-DF2": 1.03, "PBE0-D3(BJ)": 1.19}, "products": {"r²SCAN+rVV10": -1.13, "r²SCAN": -0.85, "rev-vdW-DF2": -1.06, "PBE0-D3(BJ)": -0.97}}, "barrier_eV": {"r²SCAN+rVV10": 1.63, "r²SCAN": 1.69, "rev-vdW-DF2": 1.61, "PBE0-D3(BJ)": 1.76}, "r²SCAN+rVV10": {"zero-point_energies_to_add_eV": {"before the top": 0.02, "top": -0.09, "products": -0.19}, "top's_imaginary_wavenumber_with_the_rest_of_the_film_held_per_cm": 106, "bare_film": {"M's_neighbours_Å": "H 1.49, N 1.75, N 1.84, C 1.89", "X's_neighbours_Å": "Si 1.49", "distances_Å": {"M–X": 1.49}, "Bader_charges": {"M": 2.89, "X": -0.69}, "gap_at_Γ_eV": {"r²SCAN+rVV10": 3.94, "PBE0-D3(BJ)": 5.49}}, "before the top": {"distances_Å": {"M–X": 1.49, "M–Y": 3.87, "Y–H": 0.97, "X–H": 1.86}, "Bader_charges": {"M": 2.89, "X": -0.69, "Y": -1.18, "H": 0.6}, "Y's_neighbours_Å": "H 0.97, C 1.43", "gap_at_Γ_eV": {"r²SCAN+rVV10": 3.99, "PBE0-D3(BJ)": 5.57}}, "top": {"distances_Å": {"M–X": 2.17, "M–Y": 2.64, "Y–H": 1.93, "X–H": 0.77}, "Bader_charges": {"M": 2.85, "X": -0.03, "Y": -1.36, "H": 0.01}, "other_bonds_changed": {"made": {"Si–O(Y)": 1}}, "gap_at_Γ_eV": {"r²SCAN+rVV10": 3.35, "PBE0-D3(BJ)": 4.9}}, "products": {"distances_Å": {"M–Y": 1.66}, "Bader_charges": {"M": 3.02, "Y": -1.41}, "Y's_neighbours_Å": "C 1.41, Si 1.66", "gap_at_Γ_eV": {"r²SCAN+rVV10": 4.01, "PBE0-D3(BJ)": 5.57}}, "atoms_about_M_at_the_top_Å": "Si(M) 0.00 0.00 0.00; N -1.64 0.27 -0.14; N 0.82 0.24 1.56; C 0.73 0.32 -1.66; H(H) 0.27 -2.07 -0.06; H(X) 0.97 -1.92 0.25; H 1.31 1.21 -1.36; O(Y) -1.23 -1.97 -1.26; Si -2.56 -0.76 -1.39; Si 0.88 -0.86 3.03; H -0.29 -2.84 2.08; C -0.51 -2.08 2.83; N 3.34 -1.51 0.18; C -1.88 -0.31 -3.20; C -1.29 -3.28 -1.75; N -3.54 -1.77 -0.26; H -3.03 -2.59 0.04; H 3.37 -1.86 1.13; H -0.28 -3.72 -1.74; H 1.68 -3.04 -2.50; H -1.94 -3.93 -1.14; H 2.56 -2.71 2.62; Si 3.52 -2.82 -0.97; H -1.66 -3.32 -2.79; H 2.51 -4.25 0.76", "rates": {"25 °C": {"log10_prefactor_per_s": 12.6, "log10_rate_once_there_per_s": -14.9, "log10_rate_at_1_bar_per_s": -15.0, "its_range_over_the_methods": [-18.7, -14.6], "free_energy_of_reaction_eV": -1.08}, "400 °C": {"log10_prefactor_per_s": 11.6, "log10_rate_once_there_per_s": -0.6, "log10_rate_at_1_bar_per_s": -3.2, "its_range_over_the_methods": [-6.0, -3.1], "free_energy_of_reaction_eV": -0.89}, "900 °C": {"log10_prefactor_per_s": 11.3, "log10_rate_once_there_per_s": 4.3, "log10_rate_at_1_bar_per_s": 0.3, "its_range_over_the_methods": [-1.3, 0.4], "free_energy_of_reaction_eV": -0.68}}}}, {"cell": 1, "atoms_M_and_X": [23, 93], "chosen_for": "a low top", "outcome": "The path has one saddle. The barrier counts from another minimum of the molecule's, which lies 0.07 eV under the path's start.", "over_the_free_gas_and_the_bare_film_eV": {"before the top": {"r²SCAN+rVV10": -0.6, "r²SCAN": -0.3, "rev-vdW-DF2": -0.57, "PBE0-D3(BJ)": -0.58}, "top": {"r²SCAN+rVV10": 0.87, "r²SCAN": 1.23, "rev-vdW-DF2": 0.89, "PBE0-D3(BJ)": 0.97}, "products": {"r²SCAN+rVV10": -1.13, "r²SCAN": -0.88, "rev-vdW-DF2": -1.06, "PBE0-D3(BJ)": -0.98}}, "barrier_eV": {"r²SCAN+rVV10": 1.47, "r²SCAN": 1.53, "rev-vdW-DF2": 1.45, "PBE0-D3(BJ)": 1.54}, "r²SCAN+rVV10": {"zero-point_energies_to_add_eV": {"before the top": 0.03, "top": -0.08, "products": -0.18}, "top's_imaginary_wavenumber_with_the_rest_of_the_film_held_per_cm": 945, "bare_film": {"M's_neighbours_Å": "H 1.48, H 1.50, N 1.73, C 1.87", "X's_neighbours_Å": "Si 1.50", "distances_Å": {"M–X": 1.5}, "Bader_charges": {"M": 2.79, "X": -0.68}, "gap_at_Γ_eV": {"r²SCAN+rVV10": 3.94, "PBE0-D3(BJ)": 5.49}}, "before the top": {"distances_Å": {"M–X": 1.49, "M–Y": 3.44, "Y–H": 0.97, "X–H": 2.65}, "Bader_charges": {"M": 2.8, "X": -0.67, "Y": -1.18, "H": 0.61}, "Y's_neighbours_Å": "H 0.97, C 1.43", "gap_at_Γ_eV": {"r²SCAN+rVV10": 3.92, "PBE0-D3(BJ)": 5.51}}, "top": {"distances_Å": {"M–X": 1.82, "M–Y": 1.86, "Y–H": 1.1, "X–H": 1.18}, "Bader_charges": {"M": 2.87, "X": -0.57, "Y": -1.29, "H": 0.52}, "gap_at_Γ_eV": {"r²SCAN+rVV10": 3.88, "PBE0-D3(BJ)": 5.46}}, "products": {"distances_Å": {"M–Y": 1.66}, "Bader_charges": {"M": 2.94, "Y": -1.38}, "Y's_neighbours_Å": "C 1.43, Si 1.66", "gap_at_Γ_eV": {"r²SCAN+rVV10": 3.94, "PBE0-D3(BJ)": 5.51}}, "atoms_about_M_at_the_top_Å": "Si(M) 0.00 0.00 0.00; H -0.30 0.94 1.12; N -0.05 1.09 -1.33; H(X) 0.98 -1.11 -1.07; O(Y) 1.72 -0.23 0.66; C -1.41 -1.26 0.04; H(H) 1.80 -0.72 -0.33; H -0.32 2.05 -1.12; C 2.52 0.90 1.09; H 2.21 1.80 0.56; Si -0.15 0.61 -2.99; H 1.34 -2.78 0.87; Si -0.94 -3.10 0.04; H 2.37 1.02 2.16; C -1.02 -1.13 -3.03; H 3.56 0.67 0.86; H 1.21 0.46 -3.57; H 3.40 1.01 -1.64; H 3.23 -1.76 -1.40; N -0.47 -3.62 -1.52; Si -0.08 -2.83 -2.99; H 4.25 -1.27 1.63; N 4.25 -1.85 -1.33", "rates": {"25 °C": {"log10_prefactor_per_s": 12.7, "log10_rate_once_there_per_s": -12.1, "log10_rate_at_1_bar_per_s": -12.1, "its_range_over_the_methods": [-15.7, -11.9], "free_energy_of_reaction_eV": -1.08}, "400 °C": {"log10_prefactor_per_s": 11.5, "log10_rate_once_there_per_s": 0.5, "log10_rate_at_1_bar_per_s": -2.0, "its_range_over_the_methods": [-4.6, -2.0], "free_energy_of_reaction_eV": -0.88}, "900 °C": {"log10_prefactor_per_s": 11.2, "log10_rate_once_there_per_s": 4.9, "log10_rate_at_1_bar_per_s": 0.9, "its_range_over_the_methods": [-0.6, 0.9], "free_energy_of_reaction_eV": -0.67}}}}, {"cell": 1, "atoms_M_and_X": [27, 96], "chosen_for": "low products", "outcome": "The path has one saddle. The barrier counts from another minimum of the molecule's, which lies 0.04 eV under the path's start.", "over_the_free_gas_and_the_bare_film_eV": {"before the top": {"r²SCAN+rVV10": -0.59, "r²SCAN": -0.29, "rev-vdW-DF2": -0.53, "PBE0-D3(BJ)": -0.55}, "top": {"r²SCAN+rVV10": 1.15, "r²SCAN": 1.49, "rev-vdW-DF2": 1.16, "PBE0-D3(BJ)": 1.25}, "products": {"r²SCAN+rVV10": -1.27, "r²SCAN": -1.03, "rev-vdW-DF2": -1.21, "PBE0-D3(BJ)": -1.11}}, "barrier_eV": {"r²SCAN+rVV10": 1.75, "r²SCAN": 1.79, "rev-vdW-DF2": 1.69, "PBE0-D3(BJ)": 1.8}, "r²SCAN+rVV10": {"zero-point_energies_to_add_eV": {"before the top": 0.04, "top": -0.06, "products": -0.21}, "top's_imaginary_wavenumber_with_the_rest_of_the_film_held_per_cm": 598, "bare_film": {"M's_neighbours_Å": "H 1.49, N 1.77, C 1.85, C 1.89", "X's_neighbours_Å": "Si 1.49", "distances_Å": {"M–X": 1.49}, "Bader_charges": {"M": 2.83, "X": -0.68}, "gap_at_Γ_eV": {"r²SCAN+rVV10": 3.94, "PBE0-D3(BJ)": 5.49}}, "before the top": {"distances_Å": {"M–X": 1.49, "M–Y": 4.19, "Y–H": 0.97, "X–H": 2.9}, "Bader_charges": {"M": 2.84, "X": -0.67, "Y": -1.16, "H": 0.6}, "Y's_neighbours_Å": "H 0.97, C 1.43", "gap_at_Γ_eV": {"r²SCAN+rVV10": 3.97, "PBE0-D3(BJ)": 5.55}}, "top": {"distances_Å": {"M–X": 1.7, "M–Y": 1.95, "Y–H": 1.07, "X–H": 1.23}, "Bader_charges": {"M": 2.88, "X": -0.62, "Y": -1.28, "H": 0.56}, "gap_at_Γ_eV": {"r²SCAN+rVV10": 3.92, "PBE0-D3(BJ)": 5.51}}, "products": {"distances_Å": {"M–Y": 1.65}, "Bader_charges": {"M": 2.98, "Y": -1.39}, "Y's_neighbours_Å": "C 1.42, Si 1.65", "gap_at_Γ_eV": {"r²SCAN+rVV10": 3.98, "PBE0-D3(BJ)": 5.55}}, "atoms_about_M_at_the_top_Å": "Si(M) 0.00 0.00 0.00; H(X) -0.35 -1.42 0.87; N -0.01 1.08 -1.47; C 1.67 -0.72 -0.35; C -0.40 1.09 1.49; O(Y) -1.65 -0.80 -0.67; H(H) -1.31 -1.46 0.10; H -1.20 1.63 0.96; H 1.48 -1.37 -1.23; H -0.93 1.35 -1.80; H 1.98 -1.41 0.44; H -2.59 1.21 -0.29; C -1.71 -1.42 -1.97; H -1.42 -0.67 -2.70; H -1.01 -2.27 -2.02; H -2.80 -2.06 1.34; H -2.73 -1.76 -2.14; H -4.23 -0.55 0.40; C -2.92 -3.07 1.73; H -2.78 -3.79 0.92", "rates": {"25 °C": {"log10_prefactor_per_s": 13.9, "log10_rate_once_there_per_s": -15.6, "log10_rate_at_1_bar_per_s": -15.6, "its_range_over_the_methods": [-20.0, -14.8], "free_energy_of_reaction_eV": -1.28}, "400 °C": {"log10_prefactor_per_s": 12.9, "log10_rate_once_there_per_s": -0.1, "log10_rate_at_1_bar_per_s": -3.7, "its_range_over_the_methods": [-6.2, -3.7], "free_energy_of_reaction_eV": -1.16}, "900 °C": {"log10_prefactor_per_s": 12.6, "log10_rate_once_there_per_s": 5.1, "log10_rate_at_1_bar_per_s": 0.2, "its_range_over_the_methods": [-1.3, 0.2], "free_energy_of_reaction_eV": -1.06}}}}, {"cell": 2, "atoms_M_and_X": [1, 87], "chosen_for": "being typical", "outcome": "The path has one saddle. The barrier counts from another minimum of the molecule's, which lies 0.12 eV under the path's start. That minimum was found close by in another search, which may not be among these runs.", "over_the_free_gas_and_the_bare_film_eV": {"before the top": {"r²SCAN+rVV10": -0.68, "r²SCAN": -0.33, "rev-vdW-DF2": -0.63, "PBE0-D3(BJ)": -0.66}, "top": {"r²SCAN+rVV10": 1.28, "r²SCAN": 1.65, "rev-vdW-DF2": 1.29, "PBE0-D3(BJ)": 1.41}, "products": {"r²SCAN+rVV10": -1.0, "r²SCAN": -0.74, "rev-vdW-DF2": -0.93, "PBE0-D3(BJ)": -0.85}}, "barrier_eV": {"r²SCAN+rVV10": 1.96, "r²SCAN": 1.98, "rev-vdW-DF2": 1.92, "PBE0-D3(BJ)": 2.07}, "r²SCAN+rVV10": {"zero-point_energies_to_add_eV": {"before the top": 0.05, "top": -0.07, "products": -0.19}, "top's_imaginary_wavenumber_with_the_rest_of_the_film_held_per_cm": 1015, "bare_film": {"M's_neighbours_Å": "H 1.49, H 1.49, C 1.85, C 1.87", "X's_neighbours_Å": "Si 1.49", "distances_Å": {"M–X": 1.49}, "Bader_charges": {"M": 2.7, "X": -0.67}, "gap_at_Γ_eV": {"r²SCAN+rVV10": 3.89, "PBE0-D3(BJ)": 5.46}}, "before the top": {"distances_Å": {"M–X": 1.49, "M–Y": 3.79, "Y–H": 0.98, "X–H": 3.93}, "Bader_charges": {"M": 2.7, "X": -0.66, "Y": -1.21, "H": 0.63}, "Y's_neighbours_Å": "H 0.98, C 1.42", "gap_at_Γ_eV": {"r²SCAN+rVV10": 3.92, "PBE0-D3(BJ)": 5.5}}, "top": {"distances_Å": {"M–X": 1.72, "M–Y": 2.0, "Y–H": 1.3, "X–H": 0.94}, "Bader_charges": {"M": 2.8, "X": -0.44, "Y": -1.25, "H": 0.34}, "gap_at_Γ_eV": {"r²SCAN+rVV10": 3.87, "PBE0-D3(BJ)": 5.45}}, "products": {"distances_Å": {"M–Y": 1.66}, "Bader_charges": {"M": 2.88, "Y": -1.41}, "Y's_neighbours_Å": "C 1.42, Si 1.66", "gap_at_Γ_eV": {"r²SCAN+rVV10": 3.88, "PBE0-D3(BJ)": 5.46}}, "atoms_about_M_at_the_top_Å": "Si(M) 0.00 0.00 0.00; H -1.28 0.54 0.60; H(X) 0.12 1.68 -0.34; H(H) 0.84 1.35 -0.84; C 0.91 -0.42 1.53; C -0.75 -1.35 -1.05; O(Y) 1.54 0.32 -1.24; H 0.77 0.42 2.23; H 1.99 -0.56 1.41; Si -2.26 -0.46 -1.82; H -0.55 1.09 -2.69; H -1.67 1.87 -1.58; C 2.93 0.43 -0.92; C -1.61 1.18 -2.43; H 3.10 0.77 0.11; H 2.39 -2.14 0.08; H 2.14 2.59 0.39; H 2.42 -1.89 -1.74; H 3.45 -0.53 -1.05; H 3.39 1.15 -1.60; H -0.12 3.95 -0.25; H 1.42 2.73 -2.64; C 2.49 3.60 0.15; Si 1.14 4.43 -0.86", "rates": {"25 °C": {"log10_prefactor_per_s": 14.1, "log10_rate_once_there_per_s": -19.0, "log10_rate_at_1_bar_per_s": -19.0, "its_range_over_the_methods": [-22.9, -18.4], "free_energy_of_reaction_eV": -0.96}, "400 °C": {"log10_prefactor_per_s": 13.0, "log10_rate_once_there_per_s": -1.6, "log10_rate_at_1_bar_per_s": -5.1, "its_range_over_the_methods": [-7.9, -5.1], "free_energy_of_reaction_eV": -0.77}, "900 °C": {"log10_prefactor_per_s": 12.7, "log10_rate_once_there_per_s": 4.3, "log10_rate_at_1_bar_per_s": -0.9, "its_range_over_the_methods": [-2.5, -0.9], "free_energy_of_reaction_eV": -0.57}}}}, {"cell": 3, "atoms_M_and_X": [27, 91], "chosen_for": "being typical", "outcome": "The path has one saddle. The barrier counts from another minimum of the molecule's, which lies 0.14 eV under the path's start.", "over_the_free_gas_and_the_bare_film_eV": {"before the top": {"r²SCAN+rVV10": -0.59, "r²SCAN": -0.22, "rev-vdW-DF2": -0.5, "PBE0-D3(BJ)": -0.56}, "top": {"r²SCAN+rVV10": 1.41, "r²SCAN": 1.8, "rev-vdW-DF2": 1.4, "PBE0-D3(BJ)": 1.52}, "products": {"r²SCAN+rVV10": -1.03, "r²SCAN": -0.74, "rev-vdW-DF2": -0.92, "PBE0-D3(BJ)": -0.91}}, "barrier_eV": {"r²SCAN+rVV10": 2.0, "r²SCAN": 2.02, "rev-vdW-DF2": 1.9, "PBE0-D3(BJ)": 2.08}, "r²SCAN+rVV10": {"zero-point_energies_to_add_eV": {"before the top": 0.06, "top": -0.08, "products": -0.18}, "top's_imaginary_wavenumber_with_the_rest_of_the_film_held_per_cm": 1093, "bare_film": {"M's_neighbours_Å": "H 1.49, N 1.72, N 1.76, C 1.88", "X's_neighbours_Å": "Si 1.49", "distances_Å": {"M–X": 1.49}, "Bader_charges": {"M": 2.91, "X": -0.68}, "gap_at_Γ_eV": {"r²SCAN+rVV10": 4.08, "PBE0-D3(BJ)": 5.67}}, "before the top": {"distances_Å": {"M–X": 1.49, "M–Y": 4.09, "Y–H": 0.98, "X–H": 4.57}, "Bader_charges": {"M": 2.91, "X": -0.68, "Y": -1.19, "H": 0.62}, "Y's_neighbours_Å": "H 0.98, C 1.43", "gap_at_Γ_eV": {"r²SCAN+rVV10": 4.11, "PBE0-D3(BJ)": 5.7}}, "top": {"distances_Å": {"M–X": 1.76, "M–Y": 1.95, "Y–H": 1.21, "X–H": 1.0}, "Bader_charges": {"M": 2.96, "X": -0.5, "Y": -1.26, "H": 0.44}, "gap_at_Γ_eV": {"r²SCAN+rVV10": 3.98, "PBE0-D3(BJ)": 5.57}}, "products": {"distances_Å": {"M–Y": 1.64}, "Bader_charges": {"M": 3.05, "Y": -1.39}, "Y's_neighbours_Å": "C 1.42, Si 1.64", "gap_at_Γ_eV": {"r²SCAN+rVV10": 4.07, "PBE0-D3(BJ)": 5.67}}, "atoms_about_M_at_the_top_Å": "Si(M) 0.00 0.00 0.00; N 0.20 1.71 0.27; N -1.35 -0.70 0.88; H(X) 0.18 -1.28 -1.19; H(H) -0.22 -0.59 -1.80; C 1.56 -0.80 0.81; O(Y) -0.76 0.48 -1.73; H -0.14 2.30 -0.48; H -2.25 -0.27 0.67; Si -1.38 -2.43 1.08; C -0.40 1.63 -2.52; H 0.68 1.83 -2.45; H -0.99 -3.00 -0.20; Si 1.35 -2.75 0.91; H -2.54 2.15 -0.84; H -0.98 2.51 -2.19; H 0.34 -3.33 -1.36; N 2.79 -1.42 -1.91; C 1.24 -3.57 -0.79; H -0.65 1.44 -3.56; H -1.41 -3.18 -2.07; H 0.10 -0.18 -4.58; H -2.31 -1.06 -3.85; H -2.66 1.28 -3.72", "rates": {"25 °C": {"log10_prefactor_per_s": 14.7, "log10_rate_once_there_per_s": -19.0, "log10_rate_at_1_bar_per_s": -19.2, "its_range_over_the_methods": [-25.4, -18.6], "free_energy_of_reaction_eV": -0.98}, "400 °C": {"log10_prefactor_per_s": 13.5, "log10_rate_once_there_per_s": -1.5, "log10_rate_at_1_bar_per_s": -6.1, "its_range_over_the_methods": [-9.0, -6.0], "free_energy_of_reaction_eV": -0.78}, "900 °C": {"log10_prefactor_per_s": 13.1, "log10_rate_once_there_per_s": 4.5, "log10_rate_at_1_bar_per_s": -1.5, "its_range_over_the_methods": [-3.2, -1.5], "free_energy_of_reaction_eV": -0.58}}}}], "run_times": ["r²SCAN+rVV10 relaxation of the film alone, in VASP, 3 runs (140 atoms): 214 to 271 s each on 16 vCPUs (AMD EPYC, Intel Xeon).", "a search for the reaction's paths with the learned potential PET-MAD and D3(BJ), 3 runs (146 atoms): 2,914 to 4,534 s each on 8 vCPUs (AMD EPYC).", "r²SCAN+rVV10 search for the saddle and its two sides, in VASP, with the learned potential PET-MAD choosing the steps, 6 runs (146 atoms): 1,294 to 2,897 s each on 16 vCPUs (AMD EPYC, Intel Xeon).", "r²SCAN+rVV10 relaxation of the products, in VASP, with the learned potential PET-MAD choosing the steps, 12 runs (144 atoms): 161 to 499 s each on 16 vCPUs (AMD EPYC, Intel Xeon).", "single points in r²SCAN+rVV10, then rev-vdW-DF2, then r²SCAN, then PBE0-D3(BJ), in VASP, 23 runs (2 to 146 atoms): 162 to 1,577 s each on 16 vCPUs (AMD EPYC, Intel Xeon).", "r²SCAN+rVV10 vibrations of the reacting atoms, by finite differences, in VASP, 24 runs (140 to 146 atoms): 488 to 2,708 s each on 16 vCPUs (AMD EPYC, Intel Xeon).", "r²SCAN+rVV10 single points with no spin, opposed spins and as a triplet, in VASP, 12 runs (144 to 146 atoms): 386 to 796 s each on 16 vCPUs (AMD EPYC, Intel Xeon).", "r²SCAN+rVV10 relaxation of the film once the gas is taken out, in VASP, with the learned potential PET-MAD choosing the steps, 6 runs (140 atoms): 182 to 257 s each on 16 vCPUs (AMD EPYC, Intel Xeon).", "r²SCAN+rVV10 relaxation and vibrations of the free gas, in VASP, 2 runs (2 to 6 atoms): 198 to 964 s each on 16 vCPUs (AMD EPYC)."]}